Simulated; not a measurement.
{"formula": "LaPt2B", "space_group": "P6_222", "property": "vacancy", "of": {"defect": "Pt vacancy", "charge": 0}, "method": {"name": "r²SCAN supercell, relaxed in a fixed cell", "program": "dft", "known_error": "In 25 pure metals the vacancy's energy was 0.3 eV from the measured one on average and up to 1.1 eV off; no alloy or metallic compound was checked, and of magnetic compounds only two oxides, whose O vacancies were 0.3 and 0.9 eV too high."}, "notes": ["It is in a supercell of 48 atoms that repeats every 9.7 Å.", "In the compound the chemical potential of Pt is at most its element's, and wherever it is lower, the vacancy costs less by as much.", "The values leave out spin–orbit coupling."], "values": {"formation_energy_with_its_atom_put_in_its_element_eV": 2.41, "the_same_with_no_atom_moved_eV": 2.83, "element_as": "fcc Pt (space group Fm-3m)", "change_of_net_moment_muB": 0.0}, "structure": {"cell": {"a": 5.553, "c": 7.978}, "sites": [["La", "3c", 0.5, 0, 0], ["Pt", "6i", 0.1544, 0.3088, 0], ["B", "3d", 0.5, 0, 0.5]], "relaxed_in": "r²SCAN", "starting_structure": "a measured one from the Crystallography Open Database"}, "ground_state": {"method": "r²SCAN", "program": "dft", "energy_above_hull_meV_per_atom": 0, "magnetic_order": "none"}, "notes_on_the_results": {"notes": ["Relaxing moves the nearest atoms: 2 B by 0.20 Å outwards.", "A learned potential (PET-OMat) gave DFT its first guess, and found no other low minimum by pushing the atoms around this vacancy."]}, "run_times": {"this_property": ["The learned potential PET-OMat, relaxations of a supercell with a vacancy (47 atoms, 1 defect position): 35 s on 16 vCPUs (AMD EPYC).", "r²SCAN relaxation in a fixed cell, 2 runs (3×3×3 k-mesh): 47 s (48 atoms, 4 steps) and 69 s (47 atoms, 5 steps) on 16 vCPUs (AMD EPYC).", "r²SCAN single point, 4 runs (47 atoms): from 31 s (3×3×3 k-mesh) to 4.8 min (189 k-points) on 16 vCPUs (AMD EPYC), summing to 8.0 min.", "r²SCAN single point, 2 runs (12 atoms): 17 s (108 k-points) and 69 s (756 k-points) on 4 vCPUs (AMD EPYC).", "Together these used 2.9 vCPU-hours.", "Its runs, timed or not, include those on the perfect crystal, but not any shared ones behind its element's energy."]}}